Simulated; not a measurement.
{"formula": "In2TeS4", "space_group": "I4/m", "property": "dielectric response", "method": {"name": "r²SCAN perturbation theory for the field, and r²SCAN+rVV10 finite displacements for the vibrations, at 0 K", "program": "dft", "known_error": "In our tests against measurements, in r²SCAN, electronic permittivities of main-group and closed-shell compounds were typically 4% too high (65 crystals), and static ones under 20 were 4% off (85, mostly measured at room temperature)."}, "notes": ["The indices and the reflectance, at normal incidence, hold well below the gap and above the vibrations, and the polarisability is by Clausius and Mossotti's relation. A single permittivity is a mean over directions, and the single index and the reflectance follow from the mean electronic permittivity. The principal indices are listed lowest first, and the birefringence is their spread.", "Tensors have x along a and y in the plane of a and b, and a Born tensor is that of the atom at its site's listed position, with a row for each direction of the field.", "The listed frequencies are harmonic, at Γ and transverse, with each degenerate set given once. Stability away from Γ wasn't calculated.", "The values leave out spin–orbit coupling.", "The remaining notes are on the crystal's structure and ground state.", "The gap in r²SCAN+rVV10 is typically 20 to 30% too narrow, by our tests."], "values": {"static_permittivity": 17.1, "electronic_permittivity": 7.31, "ionic_permittivity": 9.77, "refractive_index": 2.7, "principal_refractive_indices": [2.447, 2.823, 2.823], "birefringence": 0.376, "reflectance_below_the_gap": 0.212, "electronic_polarisability_Å3_per_formula_unit": 28.9, "static_permittivity_tensor": [[21.3, 0, 0], [0, 21.3, 0], [0, 0, 8.73]], "electronic_permittivity_tensor": [[7.97, 0, 0], [0, 7.97, 0], [0, 0, 5.99]], "born_charges_e": [{"site": "In", "mean": 3.05, "tensor": [[2.74, 0.92, 0], [-0.92, 2.74, 0], [0, 0, 3.66]]}, {"site": "Te", "mean": 3.06, "tensor": [[4.77, -1.08, 0], [1.08, 4.77, 0], [0, 0, -0.35]]}, {"site": "S", "mean": -2.29, "tensor": [[-1.38, -0.1, 0], [0.28, -3.75, 0], [0, 0, -1.74]]}], "infrared_active_frequencies_cm-1": [97, 110, 152, 277, 279], "permittivity_that_each_adds": [0.59, 0.21, 7.4, 0.7, 0.87], "other_optical_frequencies_cm-1": [60, 150, 217, 217, 267, 270, 313, 359], "highest_polar_longitudinal_frequency_cm-1": 323}, "structure": {"cell": {"a": 7.276, "c": 6.757}, "sites": [["In", "4d", 0, 0.5, 0.25], ["Te", "2a", 0, 0, 0], ["S", "8h", 0.1811, 0.3242, 0]], "relaxed_in": "r²SCAN+rVV10", "starting_structure": "a calculated one from the Alexandria database"}, "ground_state": {"method": "r²SCAN+rVV10", "program": "dft", "energy_above_hull_meV_per_atom": 48, "magnetic_order": "none"}, "notes_on_the_results": {"notes": ["Of the 9.77 that the ions add to the mean permittivity, 7.40 comes from the vibration at 152 cm⁻¹ (kinetic energy 81% S and 16% Te) and 0.87 from that at 279 cm⁻¹ (81% S and 17% In). The lowest vibration that adds 0.1 or more is at 97 cm⁻¹ (56% Te, 32% In and 12% S), and adds 0.59. The polar vibrations' mean frequency, weighted by what each adds and taken over inverse squares, is 152 cm⁻¹.", "The lowest optical vibration's kinetic energy is 88% In and 12% S, and the highest one's 84% S and 16% In.", "The structure's symmetry forbids piezoelectricity."]}, "run_times": {"this_property": ["r²SCAN+rVV10 finite-difference Γ-point phonons with their ground state (7 atoms, 96 k-points): 26 s on 16 vCPUs (AMD EPYC).", "r²SCAN DFPT permittivity and Born charges with their ground state (7 atoms, 96 k-points, further k-points of its own for the field's response): 15 s on 16 vCPUs (Intel Xeon).", "Together these used 11 vCPU-minutes."]}}